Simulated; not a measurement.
{"formula": "Gd3ZnO", "space_group": "Pm-3m", "property": "surface energy and work function", "of": {"face": "(1 0 0)", "terminations": ["Gd2O, with GdZn at 2.41 Å beneath it as cut", "GdZn, with Gd2O at 2.41 Å beneath it as cut"]}, "method": {"name": "r²SCAN on a slab", "program": "dft", "known_error": "In our r²SCAN tests on four faces of Fe and Ni, work functions were 0.25 to 1.0 eV too low, and Fe's mean surface energy matched measurement; other magnets' are untested."}, "notes": ["The slab was started in the crystal's magnetic order, and no other was tried at the face.", "The surface stress is rough: in our test on one face of a metal, it went from 0.8 to 1.9 N/m with the mesh and the thickness.", "The moments are sizes, for each element's outermost atoms, however deep those lie. Each is within a sphere whose radius is about 0.4 of its atom's shortest bond, so a change in that bond at the face changes the value by that alone.", "The cut breaks 17.6 Gd–Gd (3.39 Å), 17.6 Gd–Zn (3.36 Å) and 4.4 Gd–O (2.39 Å) bonds per nm², for the two new faces together.", "The slab's two sides differ, so its energy and stress are their means, and any pair of numbers is in the order of the terminations.", "The slab is bare and stoichiometric. A learned potential (PET-OMat, with Tb for Gd) chose its cut and starting positions, from which r²SCAN relaxed it, with its middle held. A reconstruction may have been missed, and no other thickness was tried.", "The remaining notes are on the crystal's structure and ground state.", "r²SCAN can choose the wrong magnetic order in a metal."], "caution": "The crystal's structure or ground state is in some doubt; see the notes after the results.", "values": {"mean_surface_energy_J_per_m2": 0.97, "work_function_eV": [2.76, 2.51], "mean_tensile_surface_stress_averaged_over_directions_N_per_m": 0.9, "outer_atoms_move_out_from_slab_middle_A": [{"O": 0.09, "Gd": -0.05}, {"Gd": 0.0, "Zn": -0.51}], "moment_within_spheres_of_topmost_atoms_μB": [{"Gd": 7.13}, {"Gd": 6.98}], "their_moment_within_spheres_in_the_crystal_μB": [{"Gd": 7.04}, {"Gd": 7.0}]}, "structure": {"cell": {"a": 4.776}, "sites": [["Gd", "3c", 0, 0.5, 0.5], ["Zn", "1a", 0, 0, 0], ["O", "1b", 0.5, 0.5, 0.5]], "relaxed_in": "r²SCAN", "starting_structure": "a calculated one from the Alexandria database", "slab": {"atoms": 20, "thickness_A": 19.2, "surface_cell": {"a": 4.77, "b": 4.77, "gamma": 90.0}}}, "ground_state": {"method": "r²SCAN", "program": "dft", "energy_above_hull_meV_per_atom": 79, "magnetic_order": "antiferromagnetic"}, "notes_on_the_results": {"notes": ["Another cut of this face gives 0.98 J/m², as the mean of its two sides.", "The remaining notes are on the crystal's structure and ground state.", "In its magnetic order, a distortion strains the crystal by up to 0.4% and shifts atoms by up to 0.03 Å, which is averaged out in the structure that is given."]}, "run_times": {"this_property": ["The learned potential PET-OMat, first guess at the structure, which DFT may not use (10 atoms): 9 s on 4 vCPUs (AMD EPYC).", "The learned potential PET-OMat, screening and relaxations of candidate slabs, 3 runs (at most 96 atoms): from 59 s (1 face) to 4.9 min (7 faces) on 16 vCPUs, summing to 7.6 min.", "r²SCAN relaxation in a fixed cell, 3 runs (spin-polarised, cell with vacuum): from 5 s (20 atoms, 64 k-points, 4 steps) to 14 s (40 atoms, 24 k-points, 6 steps) on one H100 GPU, summing to 26 s.", "r²SCAN relaxation in a fixed cell, 2 runs (40 atoms, 24 k-points, spin-polarised, cell with vacuum): 6.2 min (5 steps) and 14 min (6 steps) on 16 vCPUs (Intel Xeon).", "r²SCAN single point, 6 runs (spin-polarised): from 18 s (10 atoms, 1,008 k-points) to 8.1 min (40 atoms, 54 k-points, cell with vacuum) on 16 vCPUs, summing to 23 min.", "r²SCAN single point (20 atoms, 144 k-points, spin-polarised, cell with vacuum): 8.2 min on 4 vCPUs (Intel Xeon Platinum 8488C).", "r²SCAN single point (10 atoms, 1,080 k-points, spin-polarised): 8 s on one H100 GPU.", "Together these used 14 vCPU-hours and 34 s of an H100.", "These runs were for 5 cuts of its faces together."]}}